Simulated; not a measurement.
{"formula": "Ca5Sn2As6", "space_group": "Pbam", "property": "point defect", "of": {"defect": "interstitial Sn"}, "method": {"name": "HSE06 supercell at one k-point, with the atoms held where r²SCAN+rVV10 left them after a search in PBEsol, and corrected for its size", "program": "VASP 6.6.1, with our DFT code for the band gap and the permittivities, and pydefect 0.10.1 for the correction"}, "notes": ["Charges from +4 to −2 were calculated, in a supercell of 78 atoms whose images lie 11.8 Å apart. There, at one mean-value k-point, away from Γ, VASP relaxed 29 defect structures with PBEsol, and then, with r²SCAN+rVV10, the best at each charge that the defect held. A relaxation stops, often at its first step in the second functional, once it is predicted to gain under 4 meV more in the first or 8 meV in the second, and that gain is counted. One that runs out of steps may have up to 50 meV left. The size correction (after Kumagai and Oba) uses a static permittivity of 18 to 21 by axis."], "caution": "Some of these results are doubtful; see the notes after them.", "values": {"host_band_gap_eV": 0.8, "stable_charges": [2, 0, -1, -2], "transition_levels": [{"charges": "+2/0", "above_valence_band_eV": 0.3, "below_conduction_band_eV": 0.5}, {"charges": "0/-1", "above_valence_band_eV": 0.37, "below_conduction_band_eV": 0.43}, {"charges": "-1/-2", "above_valence_band_eV": 0.65, "below_conduction_band_eV": 0.15}]}, "structure": {"cell": {"a": 11.806, "b": 13.577, "c": 4.124}, "sites": [["Ca", "2a", 0, 0, 0], ["Ca", "4g", 0.1234, 0.2396, 0], ["Ca", "4g", 0.128, 0.5656, 0], ["Sn", "4h", 0.2141, 0.8927, 0.5], ["As", "4g", 0.1259, 0.7982, 0], ["As", "4h", 0.0674, 0.3877, 0.5], ["As", "4h", 0.1693, 0.0808, 0.5]], "relaxed_in": "r²SCAN+rVV10", "starting_structure": "a calculated one from the Materials Project"}, "ground_state": {"method": "r²SCAN+rVV10", "program": "our DFT code", "energy_above_hull_meV_per_atom": 0, "magnetic_order": "none"}, "notes_on_the_results": {"notes": ["VASP then ran HSE06 on five of the defect's structures and on the perfect cell, with the atoms held. Those are the states that were stable in r²SCAN or might become so, and the hybrid hasn't tested any other charge. The valence-band top is the perfect cell's highest level, moved by r²SCAN's step from its k-point to the true top, and the gap of 0.8 eV is HSE06's by our DFT code. These values leave out spin–orbit coupling, which hardly changes the ground state's gap.", "As the Fermi level rises through the gap, the defect's charge goes from +2 to 0, then −1, then −2. (+2/0) lies 0.30 eV above the valence-band top and 0.50 eV below the conduction-band bottom. It takes more than one electron at once (negative U), and there the charge +1 lies 0.17 eV higher. (0/−1) lies 0.37 eV above the valence-band top and 0.43 eV below the conduction-band bottom. (−1/−2) lies 0.65 eV above the valence-band top and 0.15 eV below the conduction-band bottom.", "Counting from the valence-band top, the study from r²SCAN+rVV10's energies, in the same gap, has (+2/0) at 0.26 eV; (0/−1) at 0.29 eV; (−1/−2) at 0.61 eV.", "At a charge of +2, it has 4 As at 2.71 to 2.91 Å, 2 Ca at 3.04 Å and 1 Sn at 3.22 Å. At a charge of 0, it has 3 As at 2.68 to 3.17 Å, 1 Sn at 2.81 Å and 2 Ca at 3.07 to 3.19 Å, and one As atom has moved 2.1 Å off its site. At a charge of −1, with one unpaired electron and 48% of the atoms' spin on one As and two Sn, it has 1 As at 2.79 Å, 2 Sn at 2.81 to 2.88 Å and 4 Ca at 3.02 to 3.24 Å, and one As atom has moved 2.7 Å away from it. At a charge of −2, it has 2 Sn at 2.80 to 2.87 Å, 1 As at 2.85 Å and 4 Ca at 3.04 to 3.19 Å, and one As atom has moved 2.8 Å away from it.", "That near the conduction-band bottom, and at so high a charge, (−1/−2) may not lie in the gap at all, given the error of the correction for the cell's size.", "Each charge's spin was chosen at a k-point that splits degenerate levels, and in PBEsol unless another came close there, so a higher one may be the true one. Only its likeliest places were calculated, so a lower one may have been missed. At a charge of −1 and −2 it has pushed one As so far that it may have taken that atom's site, and left that atom as the interstitial. The two may then cost less apart. Only the nearest neighbours are listed, so longer bonds may be left out.", "The remaining notes are on the crystal's structure and ground state.", "At its size, the gap in r²SCAN+rVV10 is typically 20 to 40% too narrow, by our tests, and can be under half the real one."], "on_the_method": {"known_error": "This sort of defect wasn't checked systematically, but donors' levels deeper than 0.1 eV were 0.3 eV from measured ones on average, and anion vacancies' 0.5 eV."}}, "run_times": {"this_property": ["Our DFT code, r²SCAN single point (26 atoms, 20 k-points): 49 s on 4 vCPUs (AMD EPYC).", "Our DFT code, r²SCAN single point (26 atoms, 72 k-points): 22 s on 16 vCPUs (AMD EPYC).", "Our DFT code, r²SCAN single point with band energies, 2 runs (26 atoms, 40 k-points): 20 s (bands at 21 k-points) and 45 s (bands at 75 k-points) on 16 vCPUs (AMD EPYC).", "Our DFT code, HSE06 single point with band energies (26 atoms, 24 k-points, bands at 7 k-points): 7.2 min on 32 vCPUs (AMD EPYC).", "Our DFT code, r²SCAN single point with band energies (26 atoms, 32 k-points, bands at 4 k-points): 47 s on 4 vCPUs (AMD EPYC).", "Our DFT code, r²SCAN DFPT Γ-point phonons, permittivity and Born charges with their ground state (26 atoms, 72 k-points, further k-points of its own for the field's response): 9.7 min on 16 vCPUs (AMD EPYC).", "pydefect, finite-size charge corrections, 33 runs: 2 to 3 s each on 4 vCPUs, summing to 83 s.", "Its runs, timed or not, include those on the perfect crystal, and the semilocal search for the defect's structures."]}}